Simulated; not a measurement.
{"formula": "Co2NbAl", "space_group": "Fm-3m", "property": "magnetic moments under pressure", "method": {"name": "r²SCAN, from cells of slightly less and more volume with the shape and atoms relaxed, at 0 K", "program": "dft", "known_error": "In our tests of r²SCAN on three strongly magnetic metals, the net moment's fall with pressure was within 12% of the measured one in two of them, but three times too small in YFe₂, and in 29 crystals whose d ln m/d ln V was 1 or more, another meta-GGA found no magnetic order in half, and typically differed by a factor of two in the rest."}, "notes": ["The remaining notes are on the crystal's structure and ground state.", "r²SCAN can give a metal moments that are too large, or that the real one lacks, and can choose the wrong order."], "structure": {"cell": {"a": 5.935}, "sites": [["Co", "8c", 0.25, 0.25, 0.25], ["Nb", "4a", 0, 0, 0], ["Al", "4b", 0.5, 0.5, 0.5]], "relaxed_in": "r²SCAN", "starting_structure": "a calculated one from the Materials Project"}, "values": {"log_moment_slope_with_log_volume": 1.24, "hydrostatic_bulk_modulus_GPa": 201}, "ground_state": {"method": "r²SCAN", "program": "dft", "energy_above_hull_meV_per_atom": 0, "magnetic_order": "ferromagnetic"}, "notes_on_the_results": {"notes": ["With 2% less and more volume (steps of 0.02 in ln V), and the shape and atoms relaxed, in the same magnetic order, the pressure changes by +4.19 and −3.83 GPa, which is a bulk modulus of 201 GPa.", "The integral of the spin density's size, which is 0.70 μB per atom, changes by −2.43% when squeezed and by +2.54% when stretched, so d ln m/d ln V is 1.24. The net moment doesn't change."]}, "run_times": {"this_property": ["r²SCAN relaxation in a fixed cell, 3 runs (4 atoms, 16×16×16 k-mesh, spin-polarised, 1 step): 10 to 16 s each on 16 vCPUs, summing to 36 s."]}}